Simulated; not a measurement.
{"formula": "Mg4RhPt2", "space_group": "R-3m", "property": "optical response and colour of a metal", "method": {"name": "r²SCAN", "program": "dft", "known_error": "In our tests on 21 metals, its reflectance near 633 nm missed the measured one by 4 percentage points in the median, but by 19 to 28 in copper, TiN and AuAl₂, and in an earlier test by 38 in VN."}, "notes": ["The spectrum is that of independent particles, without local fields or spin–orbit coupling. The free electrons' damping isn't calculated, but taken as 0.1 eV. The transitions between bands are smeared by 0.1 eV, and their lifetimes, which would smooth peaks and dips, are left out.", "A reflectance is a flat surface's at normal incidence, and the colour is that of its mirror reflection in daylight. They and ε are means over polarisations. The film is free-standing and has that mean ε, and the sunlight is AM1.5G. The sphere is far smaller than the wavelength, and a value for a range is a mean over photon energy.", "The lowest plasmon is taken as the first energy at which ε₁ rises through zero with an ε₂ under 2, or under 5 if that zero is sharp. The strongest peak of energy loss can lie far higher."], "values": {"unscreened_plasma_energy_of_free_electrons_eV": 4.51, "least_unscreened_plasma_energy_over_polarisations_eV": 4.43, "polarisation_of_plasmon_and_onset": "none, as they are those of the mean ε", "lowest_plasmon_eV": 7.03, "interband_onset_eV": null, "reflectance_percent": {"450 nm": 54, "550 nm": 64, "633 nm": 63, "650 nm": 63}, "permittivity_at_633_nm": {"ε1": -8.9, "ε2": 17}, "interband_ε2": {"0.5 eV": 97, "0.75 eV": 68, "1 eV": 40, "1.25 eV": 26, "1.5 eV": 22, "2 eV": 17, "3 eV": 8.6, "5 eV": 3.8}, "plasmonic_quality_−ε1/ε2_at_633_nm": 0.51, "colour_CIELAB": {"L*": 84, "a*": -2, "b*": 7, "C*": 8}, "sunlight_absorbed_by_an_opaque_piece_percent": 33, "daylight_through_a_10_nm_film_percent": 29, "width_of_hyperbolic_range_eV": 0.0, "absorption_of_a_small_sphere_in_water_um2_per_um3": {"400 to 700 nm": 23, "700 to 1350 nm": 4.8}, "mean_interband_ε2_from_800_to_2500_nm": 47}, "structure": {"cell": {"a": 4.443, "c": 21.088}, "sites": [["Mg", "6c", 0, 0, 0.1276], ["Mg", "6c", 0, 0, 0.3809], ["Rh", "3a", 0, 0, 0], ["Pt", "6c", 0, 0, 0.2542]], "relaxed_in": "r²SCAN", "starting_structure": "a calculated one from the Alexandria database"}, "ground_state": {"method": "r²SCAN", "program": "dft", "energy_above_hull_meV_per_atom": 53, "magnetic_order": "none"}, "notes_on_the_results": {"notes": ["The free electrons' plasma energy is 4.51 eV (4.6 across c and 4.4 along c). With the transitions between bands, the lowest plasmon lies at 7.03 eV, where the mean ε₁ rises through zero and ε₂, with the free electrons' part, is 1.9. By axis, the lowest plasmons are: 6.98 eV across c and 7.14 eV along c.", "Up to 8 eV, the mean ε₂ of the transitions between bands has a local peak of 97 at 0.5 eV. It is already over 1 at 0.3 eV, the lowest energy that is looked at, so no onset is given. A clear window, in which it stays under 1 just above the plasmon, is looked for only where the plasmon lies under 5 eV.", "At 633 nm, depending on the polarisation, it reflects 65% across c and 60% along c, a contrast of 6 points by the unrounded values.", "The absorption of a small sphere of it in water has no strong, clear peak between 0.5 and 5 eV, but rises to 122 μm² per μm³ by 5 eV. The sphere's plasmon needs ε₁ near −3.5 and a small ε₂.", "From 6.99 eV to 7.14 eV, ε₁ is negative for one polarisation and positive for another. But to count as hyperbolic it has to be larger in size than ε₂ in both, and no such range is 0.05 eV wide. Within that stretch it comes nearest at 7.05 eV, where ε is 0.12 + 1.9i across c and −0.14 + 1.9i along c."]}, "run_times": {"this_property": ["r²SCAN single point with independent-particle optics (7 atoms, 500 k-points, 100 bands, k·p interpolation between the k-points): 58 s on 4 vCPUs (AMD EPYC)."]}}